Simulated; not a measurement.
{"material": "amorphous Al₅₉Si₂₂La₁₉ oxide", "nominal_atomic_percent": {"Al": 22.61, "La": 7.28, "O": 61.69, "Si": 8.43}, "how_its_cells_were_made": "The learned potential PET-MAD-S 1.6 cooled 6 melts of about 100 atoms (starting temperature 3600 to 4200 K) at 80 to 92 K/ps, with its pressure corrected to DFT's, to 45% of their starting temperature, and then to 300 K in a few ps. VASP, in r²SCAN+rVV10 without spin, then relaxed each glass's atoms and volume at 0 K. Springs kept the hot anions from pairing. So fast a quench leaves more disorder than a real glass has, and the composition may really crystallise or unmix.", "cell": "Number 5 of 6. One cell's values scatter about the glass's.", "atoms_in_the_cell": {"Al": 22, "La": 8, "O": 61, "Si": 8}, "structure": {"method": "A learned potential's quench, last relaxed in r²SCAN+rVV10 by our DFT code.", "cubic_cell_side_angstrom": 11.013, "positions_angstrom": {"Al": [[5.89, 4.84, 6.6], [9.64, 6.51, 6.48], [9.24, 3.66, 5.91], [5.0, 2.37, 10.28], [0.82, 8.78, 10.18], [7.43, 8.85, 10.27], [0.06, 8.14, 3.34], [2.65, 4.64, 6.83], [0.64, 5.37, 4.49], [2.36, 4.36, 9.9], [0.71, 2.66, 7.66], [10.04, 1.8, 3.27], [8.74, 3.36, 0.83], [7.91, 5.22, 9.12], [9.47, 7.35, 9.08], [9.48, 9.47, 7.46], [7.48, 3.33, 4.0], [5.82, 3.9, 1.75], [1.25, 0.13, 3.65], [3.01, 0.85, 6.26], [4.95, 7.74, 6.43], [3.79, 9.76, 4.02]], "La": [[1.5, 8.9, 6.22], [8.31, 6.5, 1.29], [1.99, 0.8, 0.12], [2.76, 2.9, 3.78], [4.73, 6.5, 3.23], [4.98, 10.27, 8.78], [7.31, 10.86, 1.93], [5.08, 6.28, 10.18]], "O": [[10.67, 7.53, 10.29], [0.1, 10.43, 10.24], [9.12, 0.42, 2.86], [2.12, 6.4, 7.04], [9.04, 0.85, 9.04], [10.36, 7.93, 7.25], [8.57, 10.13, 6.22], [7.37, 4.05, 5.68], [0.6, 1.64, 9.12], [6.52, 1.91, 3.82], [7.82, 8.76, 0.96], [5.93, 5.57, 1.16], [5.71, 8.5, 10.02], [1.7, 4.02, 8.28], [3.46, 6.88, 1.16], [10.39, 2.64, 1.69], [2.0, 4.55, 5.19], [9.15, 2.9, 4.32], [8.32, 7.21, 5.65], [3.3, 8.9, 2.64], [0.85, 4.55, 2.89], [0.71, 7.1, 4.61], [7.6, 3.82, 2.28], [0.43, 9.68, 4.03], [10.18, 5.15, 5.49], [2.22, 0.78, 2.32], [4.01, 3.82, 10.06], [7.09, 10.67, 10.32], [6.2, 8.91, 6.84], [7.04, 6.75, 3.31], [3.91, 8.46, 5.19], [2.23, 9.17, 0.19], [7.17, 9.14, 4.31], [8.23, 1.7, 0.38], [7.89, 6.86, 9.98], [1.44, 3.79, 0.34], [4.12, 7.63, 8.02], [0.98, 7.77, 1.92], [5.11, 10.82, 3.6], [10.11, 2.94, 7.15], [10.85, 10.55, 7.66], [4.3, 4.18, 6.8], [1.72, 8.43, 8.67], [8.02, 4.2, 10.48], [4.71, 4.16, 3.13], [8.65, 8.95, 8.9], [6.3, 0.23, 5.88], [2.57, 10.81, 4.82], [0.54, 1.65, 4.06], [4.28, 1.7, 5.31], [2.66, 6.11, 9.66], [9.99, 4.87, 0.96], [6.44, 5.22, 8.23], [3.95, 0.93, 10.08], [9.35, 7.79, 3.25], [5.47, 6.29, 5.66], [9.24, 5.83, 8.09], [1.88, 2.09, 6.49], [3.22, 10.55, 7.34], [5.47, 2.44, 0.93], [6.44, 1.88, 9.28]], "Si": [[2.49, 8.14, 1.45], [7.08, 9.81, 5.82], [10.6, 0.39, 9.02], [7.71, 1.12, 9.96], [0.26, 4.05, 1.45], [8.0, 7.71, 4.17], [5.56, 0.97, 4.66], [2.61, 7.11, 8.4]]}}, "density": {"method": "The volume that VASP's r²SCAN+rVV10 gave after the learned potential's quench.", "known_error": "It was 4% from the measured density (root mean square) in 45 oxide glasses and dense films.", "g_per_cm3": 3.61}, "thermal_conductivity": {"method": "Calculated by the harmonic theory of Allen and Feldman, in r²SCAN+rVV10 without spin, by our plane-wave PAW DFT code. That relaxed the cell's atoms again at its volume, to 0.003 eV/Å, and found its force constants by perturbation theory, at 500 eV and Γ. They were interpolated to 4×4×4 wavevectors, with the long-ranged forces of the Born charges. A mode's diffusivity sums its couplings to the others by the heat flux, and we gave that sum's delta function a Gaussian's standard deviation of 1.3 meV, which is four spacings of the lower half of the modes. The modes have Bose–Einstein statistics, and the structure is frozen at every temperature. Anharmonicity, the long free paths of sound waves, any electrons' heat and a film's interfaces are left out.", "known_error": "It usually reads low, and it failed its check on films. For about 55 bulk oxide glasses at room temperature, it gave a median 0.8 of the measured value, and 0.65 to 1.1 for eight in ten. About a quarter of those were measured as diffusivities, which we multiplied by our own heat capacities. For 19 oxide and nitride films the median was 0.8 too, but that range was 0.5 to 1.6, and it predicted the changes between one laboratory's films no better than assuming none. In–Zn and In–Ga–Zn oxides read 0.45 to 0.75, and no oxide of Hf or Zr could be checked. Other temperatures are nearly unchecked, and the cold values can be much lower still, as Si₃N₄'s was at 100 K.", "at_300_k_w_per_m_k": 0.873, "along_x_y_and_z_at_300_k_w_per_m_k": [0.908, 0.868, 0.843], "by_temperature_w_per_m_k": {"100 K": 0.408, "150 K": 0.587, "200 K": 0.715, "250 K": 0.807, "300 K": 0.873, "400 K": 0.959, "500 K": 1.01, "600 K": 1.04}}, "dielectric_response": {"method": "Perturbation theory in r²SCAN+rVV10 by our DFT code, on a shifted 2×2×2 mesh, with the ions' part from the harmonic modes at Γ. One soft mode can dominate that part in a cell.", "known_error": "These weren't themselves checked against measurements. In 356 oxide cells both constants were a median 2% above those of a method in VASP, whose static constant erred by about 25% against measured oxides. That one was 1.6 to 1.8 times too high for five of nine films with much La or Zr, and only 0.4 to 0.6 of the four highest measured constants, those of Nb₂O₅, SrTa₂O₆, LaLuO₃ and a bismuth borate.", "electronic_dielectric_constant": 2.88, "static_dielectric_constant": 10.4, "mean_born_charges_e": {"Al": 2.66, "La": 3.92, "O": -1.88, "Si": 3.12}}, "run_times": ["r²SCAN+rVV10 relaxation, perturbation theory with a field and Allen–Feldman sums in our DFT code (99 atoms): 419 s on 16 vCPUs (AMD EPYC)."]}